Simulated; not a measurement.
{"formula": "MgPd3", "space_group": "I4/mmm", "property": "orbital make-up of the electronic states", "method": {"name": "r²SCAN, with Löwdin's projections of the states", "program": "our DFT code", "known_error": "In our tests on 61 crystals, our DFT code and VASP agreed within 0.05 eV on a centre and 1 point on a share nine times in ten, but another choice of orbitals often changes a share by 10 to 60% of itself, and typically moves a centre by 0.1 eV, or by 0.3 for an early metal's d and 0.7 for a metal's p."}, "notes": ["Our DFT code projects the states on free atoms' orbitals, made orthogonal by Löwdin's method, and our own script averages over energy, so counts and shares are approximate.", "A shell's centre is the mean energy of the middle 80% of its filled states, over all its element's atoms, and its marks are the means around their 10% and 90% points. Its count includes its share of the bonds, so a formally empty shell has one too.", "Energies are from the Fermi level, and states are counted down to −12 eV. A shell may have gaps between its marks, so its centre is a mean and needn't be a level. Weight in a distant band can pull a mark far out, and the centre too.", "Densities of states are of both spins, and are converged to about 5%, except beside narrow peaks and in dips. Those at the Fermi level are averaged over about 0.1 eV, so beside a steep edge they take in its tail.", "The rest of the states lies in shells that aren't named, such as most elements' outer s, or in no orbital, as between the atoms. Most metals' empty p shells aren't projected on, so their neighbours' counts and shares take in part of that weight.", "The remaining notes are on the crystal's structure and ground state.", "A crystal with this formula and space group has been made, but this one began from another, predicted structure, and needn't have the same arrangement of atoms."], "caution": "The crystal's structure or ground state is in some doubt; see the notes after the results.", "values": {"filled_shells": {"Pd 4d": {"electrons_per_atom": 9.5, "centre_eV": -2.54, "lower_mark_eV": -4.3, "upper_mark_eV": -0.7}}, "states_at_the_fermi_level_per_eV_per_atom": 0.49, "mean_states_per_eV_per_atom_in_ranges_from_the_fermi_level": {"−1.5 to 0 eV": 1.38, "−0.3 to 0 eV": 0.86, "0 to 0.3 eV": 0.47, "0 to 1.5 eV": 0.32}, "shares_at_the_fermi_level_percent": {"Pd 4d": 78, "the rest": 22}, "states_at_the_fermi_level_per_eV_per_atom_of_its_element": {"Pd 4d": 0.5}}, "structure": {"cell": {"a": 3.963, "c": 7.764}, "sites": [["Mg", "2a", 0, 0, 0], ["Pd", "2b", 0, 0, 0.5], ["Pd", "4d", 0, 0.5, 0.25]], "relaxed_in": "r²SCAN", "starting_structure": "a calculated one from the Alexandria database"}, "ground_state": {"method": "r²SCAN", "program": "our DFT code", "energy_above_hull_meV_per_atom": 9, "magnetic_order": "none"}, "notes_on_the_results": {"notes": ["Within 1.5 eV of the Fermi level the density of states, per eV and atom and averaged over about 0.1 eV, is highest (2.26) at −1.35 eV. Within 1.5 eV of the Fermi level it is lowest (0.23) at the upper end of that range.", "The remaining notes are on the crystal's structure and ground state.", "The crystal lies 9 meV per atom above another structure of this formula, one from the Materials Project in space group I4/mmm too but with its atoms arranged differently."]}, "run_times": {"this_property": ["Our DFT code, r²SCAN single point with density of states (4 atoms, 10×10×10 k-mesh, 19×19×19 k-mesh for the density of states): 22 s on 4 vCPUs (AMD EPYC)."]}}